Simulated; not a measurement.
{"formula": "Mo(O2)F5", "space_group": "Immm", "property": "electric field gradients and quadrupole couplings", "method": {"name": "r²SCAN+rVV10", "program": "dft", "known_error": "In our tests on 74 crystals, none a known magnet or with a U, 83 quadrupole couplings lay typically 10% from the measured ones, but small ones can be far off, and in four salts with nearly degenerate d orbitals Fe's Mössbauer splittings were mostly 1.6 to 3 times too large."}, "notes": ["The gradients are for atoms at rest. Vzz is the tensor's principal value of largest size. A coupling is the size of eQVzz/h, for the isotope's tabulated quadrupole moment Q (Stone, IAEA, INDC(NDS)-0833, 2021). A site's number counts its element's sites in the structure's order.", "The gradients are those of the magnetic state, whose order, uneven filling of the orbitals or slight distortion can give a site a gradient or an asymmetry that the structure's symmetry forbids. Where it makes a site's atoms differ, the largest is given. An NQR line leaves out the hyperfine field of that order, which would split it.", "The remaining notes are on the crystal's structure and ground state.", "r²SCAN+rVV10 can give a metal moments that are too large, or that the real one lacks, and can choose the wrong order."], "caution": "Some of these results are doubtful; see the notes after them.", "values": {"sites": {"Mo": {"Vzz_1e21_V_per_m2": 17.4, "asymmetry": 0.0, "isotope": "95Mo", "quadrupole_coupling_size_MHz": 9.24, "highest_NQR_line_MHz": 2.77}, "O": {"Vzz_1e21_V_per_m2": 14.2, "asymmetry": 0.02, "Vzz_axis": "along a (towards a neighbouring O)", "isotope": "17O", "quadrupole_coupling_size_MHz": 8.82, "highest_NQR_line_MHz": 2.64}, "F1": {"Vzz_1e21_V_per_m2": 14.1, "asymmetry": 0.01}, "F2": {"Vzz_1e21_V_per_m2": 4.11, "asymmetry": 0.12}}}, "structure": {"cell": {"a": 3.987, "b": 7.367, "c": 8.211}, "sites": [["Mo", "2a", 0, 0, 0], ["O", "4f", 0.3488, 0.5, 0], ["F", "2b", 0, 0.5, 0.5], ["F", "8l", 0, 0.1768, 0.1586]], "relaxed_in": "r²SCAN+rVV10", "starting_structure": "a calculated one from the Alexandria database"}, "ground_state": {"method": "r²SCAN+rVV10", "program": "dft", "energy_above_hull_meV_per_atom": 210, "magnetic_order": "ferromagnetic", "kind_of_order_is_decided_in_this_method": false}, "notes_on_the_results": {"notes": ["By Löwdin's projections, O's p orbital along the axis of Vzz holds 1.17 electrons, and the two across it 1.49 each on average. These counts move charge from anions to cations, so they compare only between sites with like neighbours, and to about 0.03 electron. In our tests such counts followed large changes of a gradient, but not always those of about 10%.", "At Mo, F1 and F2, a coarser mesh of k-points may change the gradient by up to a quarter, or by 0.04 × 10²¹ V/m² where it is small.", "The remaining notes are on the crystal's structure and ground state.", "The magnetic order is undecided, since the lowest states are too close to rank with confidence.", "The crystal's O₂ or O₃ groups have unpaired electrons, which r²SCAN+rVV10 spreads into a band. The superoxides of K, Rb and Cs are really insulators (Kováčik et al., 2012, arXiv:1206.1423), and this crystal may well be one too."]}, "run_times": {"this_property": ["r²SCAN+rVV10 single point with electric field gradients, 2 runs (8 atoms, spin-polarised): 28 s (1,600 k-points) and 63 s (3,993 k-points) on 16 vCPUs (AMD EPYC).", "r²SCAN+rVV10 single point (8 atoms, 1,152 k-points, spin-polarised): 23 s on 16 vCPUs (AMD EPYC).", "Together these used 30 vCPU-minutes."]}}